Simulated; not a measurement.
{"formula": "Ra2Ag5AmS6", "space_group": "C2/m", "property": "Bader charges", "method": {"name": "r²SCAN, with Bader's analysis of the density", "program": "our DFT code", "known_error": "In our tests on over 100 crystals, our DFT code's and VASP's mean charges of an element differed by 0.01 e in the median, and by about 0.3 e at most, in perchlorates, where our DFT code's match a calculation with all the electrons."}, "notes": ["Sites are numbered by element in the order of the structure's list, and are given only where an element's atoms differ by 0.05 e or more.", "A Bader charge is not an oxidation state: in a salt it's usually smaller, and in an alloy it also counts how the atoms share the space.", "Our own script averages the atoms' charges, and gives any maximum of the density on a bond between two like atoms of a non-metal or metalloid to those atoms.", "Electrons between the atoms, as in an electride, count as an atom's unless the density has a maximum there.", "The values leave out spin–orbit coupling.", "The remaining notes are on the crystal's structure and ground state.", "Nearly all the compounds of Am and Ra from which the hull is built are copies of like elements' compounds, so a missing competing phase is likelier than usual.", "A partly filled 5f shell has several states in r²SCAN, and a calculation can end in one that is up to 0.1 eV per atom above the lowest, with another gap and another ranking of the magnetic orders. In our tests against measurement, r²SCAN bound trivalent americium too weakly, by about 0.8 eV for each Am atom, and tetravalent by 0.4. So it can make americium divalent where it really isn't.", "The ground state's moments on americium are the spins alone, without the orbital moments that spin–orbit coupling brings. In trivalent americium, the usual kind, the orbital moment cancels the spin, so americium may really have no moment.", "r²SCAN puts the filled 5f levels of americium too high and the empty ones too low, which can close a gap, and then makes its magnetic order unreliable.", "r²SCAN can give a metal moments that are too large, or that the real one lacks, and can choose the wrong order."], "caution": "The crystal's structure or ground state is in some doubt; see the notes after the results.", "structure": {"cell": {"a": 14.161, "b": 4.297, "c": 11.183, "beta": 93.64}, "sites": [["Ag", "2a", 0, 0, 0], ["Ag", "4i", 0.0227, 0, 0.254], ["Ag", "4i", 0.3613, 0, 0.0394], ["Ra", "4i", 0.2506, 0, 0.7102], ["Am", "2d", 0, 0.5, 0.5], ["S", "4i", 0.1256, 0, 0.4529], ["S", "4i", 0.158, 0, 0.092], ["S", "4i", 0.4199, 0, 0.2613]], "relaxed_in": "r²SCAN", "starting_structure": "a guess, made by putting other elements into another crystal's structure, with its cell estimated from like compounds, by learned potentials and a fit to DFT's volumes"}, "values": {"mean_charges_e": {"Ag": 0.33, "Ra": 1.52, "Am": 1.75, "S": -1.08}, "charges_of_unlike_sites_e": {"Ag1": 0.29, "Ag2": 0.32, "Ag3": 0.37, "S1": -1.25, "S2": -0.92, "S3": -1.06}, "mean_basin_volumes_Å3": {"Ag": 20.1, "Ra": 29.8, "Am": 20.4, "S": 26.5}}, "ground_state": {"method": "r²SCAN", "program": "our DFT code", "energy_above_hull_meV_per_atom": 0, "magnetic_order": "ferromagnetic", "kind_of_order_is_decided_in_this_method": false}, "notes_on_the_results": {"notes": ["The remaining notes are on the crystal's structure and ground state.", "The magnetic order is undecided, since the lowest states are too close to rank with confidence.", "The ground state's bands, in r²SCAN, touch or overlap only slightly, and that functional can close a real gap."]}, "run_times": {"this_property": ["Our DFT code, r²SCAN single point with Bader charges (14 atoms, 320 k-points, spin-polarised): 64 s on 16 vCPUs (AMD EPYC)."]}}